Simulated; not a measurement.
{"material": "TaSi₂ on BeTe(110)", "family": "semiconductors under one contact", "design": {"semiconductor": "BeTe", "face": "(110)", "contact": "TaSi2"}, "name": "TaSi₂ on BeTe(110)", "semiconductor": "BeTe", "semiconductor_face": "(110)", "contact": "TaSi2", "contact_structure": "CrSi₂ type", "contact_space_group": "P6_222", "spin": "none, so any magnetic order is left out", "terminating_element": null, "segregated_element": null, "method": "Periodic cells of alternating semiconductor and contact, each with two interfaces and its own orientation of the contact, which takes the strain. The learned potential PET-MAD chose each cell's endings and arrangement. Our DFT code then relaxed all but the semiconductor's middle in r²SCAN (PAW, 480 eV). A barrier joins r²SCAN's Fermi level to the bulk's HSE06 band edges through the electrostatic potential in that middle, with spin–orbit coupling in the valence edge. It and the interface energy are means of the cell's two interfaces. The interface energy is against the bulk semiconductor and the strained contact, whose strain energy is the learned potential's, at the chemical potentials given, which are in the middle of any range that is left free, and against the pure element for any added atoms. That with no reservoir has each cell at the potentials that favour it least, of those that the two crystals allow. A relaxation has settled once its forces are under 0.12 eV/Å and the next step promises under 0.03 eV, or once they are under 0.35 eV/Å and two steps have gained under 0.03 eV.", "check_against_measurements": {"summary": "The calculated electron barriers were compared with 84 published values, for cleanly laid metals and a few silicides on 16 semiconductors, and their difference between two semiconductors under one contact was 0.42 eV off (root mean square), or 0.38 eV without two partly finished cases. Diamond, SiC, GaN and ZnO were then set aside, as their barriers had been 0.6 to 1.2 eV off in separate checks of changing the contact, and on the other eleven it was 0.30 eV off, against 0.58 eV for predicting none, with barriers that were 0.16 eV too low on average, and nearly 0.4 eV on ZnS, ZnTe and CdTe. The difference between two contacts on one III–V crystal was worse than predicting none, and so was that between two nitrides or other such compounds on Si or Ge. On Ge, counting a later comparison, six of the seven contacts that were calculated under 0.35 eV measure 0.49 to 0.60. The ordered alloys, InAs, GaSb, AlSb, AlP, BP, BAs, BeTe, CdSe, the polar faces of CdS, compound contacts on any of these but Si and Ge, hole barriers, interface energies and the effect of changing the face are unchecked.", "properties": {"electron barrier": {"bar": "missed, with an error in a change of 0.42 eV, against a bar of 0.40 and 1.50 for predicting no change, once two partly finished cases are counted", "least_change_taken_as_resolved": "0.45 eV"}}, "failed": {"a barrier's change between two contacts on one III–V crystal": "an error in a change of 0.22 eV, against a bar of 0.40 and 0.17 for predicting no change", "a barrier's change between two nitrides or other such compounds on Si or Ge": "an error in a change of 0.36 eV, against a bar of 0.40 and 0.26 for predicting no change"}}, "notes": ["every interface is clean and at 0 K; the search lets the outer 3 to 4 Å of each crystal mix, which for a reactive metal can take up most or all of the contact, as that may be only 11 Å thick", "the search is short and can miss the lowest arrangement, and the barriers have no image lowering or band bending", "the k-mesh is shifted to leave out the zone's centre, so states at a band's very edge aren't sampled; a negative barrier means that the Fermi level lies in the band, and its size is rough", "VASP supplied the band edges' small steps from the k-mesh to the true extrema, and the spin–orbit shift"], "caution": "Some of these results are doubtful; see the notes after them.", "electron_barrier_eV": 1.59, "hole_barrier_eV": 0.82, "hse06_band_gap_eV": 2.41, "interface_energy_J_per_m2": 1.53, "interface_energy_with_no_reservoir_J_per_m2": 2.07, "values_are": "means over the cells", "cells_without_a_result": 0, "barrier_standard_error_eV": 0.1, "barrier_standard_error_is": "from the 0.14 eV by which such a contact's cells usually scatter", "chemical_potentials_against_the_elements_eV": {"Be": -0.47, "Te": -0.47, "Ta": -0.69, "Si": -0.35}, "cells": [{"contact_face": "(10-10)", "contact_strains_percent": [-0.3, -3.3], "area_angstrom2": 90.6, "formula": "Be48Si58Ta33Te54", "electron_barrier_eV": 1.54, "hole_barrier_eV": 0.87, "interface_energy_J_per_m2": 1.63, "rough_electron_barriers_at_the_semiconductors_upper_and_lower_faces_from_the_field_in_its_middle_eV": [1.6, 1.48], "k_mesh": [4, 2, 1], "largest_force_eV_per_angstrom": 0.093, "relaxation_settled": true, "thickest_mixed_layer_angstrom": 0.0, "contact_atoms": 91, "contact_atoms_over_3.6_angstrom_from_the_semiconductors": 60, "structure_from_the_learned_potential": {"lattice_angstrom": [[8.005, 0.0, 0.0], [0.0, 11.32, 0.0], [0.591, 3.766, 42.476]], "species": ["Ta", "Ta", "Ta", "Si", "Si", "Si", "Si", "Si", "Si", "Si", "Si", "Si", "Ta", "Ta", "Ta", "Ta", "Ta", "Ta", "Si", "Si", "Be", "Be", "Te", "Te", "Te", "Te", "Te", "Te", "Te", "Te", "Te", "Te", "Be", "Be", "Be", "Be", "Be", "Be", "Be", "Be", "Te", "Te", "Te", "Te", "Te", "Te", "Te", "Te", "Be", "Be", "Be", "Be", "Te", "Te", "Te", "Te", "Be", "Be", "Be", "Be", "Te", "Te", "Te", "Te", "Be", "Be", "Be", "Be", "Te", "Te", "Te", "Te", "Be", "Be", "Be", "Be", "Te", "Te", "Te", "Te", "Be", "Be", "Be", "Be", "Te", "Te", "Te", "Te", "Be", "Be", "Be", "Be", "Te", "Te", "Te", "Te", "Be", "Be", "Be", "Be", "Te", "Te", "Te", "Be", "Te", "Be", "Be", "Be", "Be", "Be", "Te", "Be", "Te", "Be", "Te", "Te", "Te", "Be", "Te", "Be", "Te", "Te", "Si", "Si", "Ta", "Ta", "Ta", "Ta", "Ta", "Ta", "Si", "Si", "Si", "Si", "Si", "Si", "Si", "Si", "Si", "Ta", "Ta", "Ta", "Si", "Si", "Si", "Si", "Si", "Si", "Si", "Si", "Si", "Ta", "Ta", "Ta", "Ta", "Ta", "Ta", "Si", "Si", "Si", "Si", "Si", "Si", "Si", "Si", "Si", "Ta", "Ta", "Ta", "Si", "Si", "Si", "Si", "Si", "Si", "Si", "Si", "Si", "Ta", "Ta", "Ta", "Ta", "Ta", "Ta", "Si", "Si", "Si", "Si", "Si", "Si", "Si", "Si", "Si"], "cartesian_positions_angstrom": [[4.402, 3.803, -18.122], [1.751, 7.551, -18.043], [7.055, 11.34, -18.046], [8.13, 2.253, -17.417], [0.671, 5.316, -17.402], [3.297, 1.606, -17.343], [5.506, 5.995, -17.33], [2.83, 9.785, -17.268], [5.983, 9.131, -17.231], [0.406, 9.443, -16.946], [5.695, 2.002, -16.848], [3.151, 5.571, -16.688], [1.829, 3.412, -15.981], [6.948, 4.14, -15.968], [7.349, 7.187, -15.945], [4.232, 7.862, -15.918], [1.486, 0.395, -15.931], [4.573, 11.086, -15.906], [1.876, 7.391, -15.366], [6.981, 11.326, -15.344], [2.628, 9.582, -14.79], [5.663, 1.908, -14.686], [5.462, 5.973, -14.176], [0.95, 5.365, -14.051], [0.216, 9.388, -14.041], [3.391, 1.805, -14.023], [7.962, 2.148, -13.955], [4.545, 9.485, -13.53], [5.991, 1.498, -10.172], [2.005, 7.174, -10.156], [6.011, 7.174, -10.146], [1.985, 1.508, -10.133], [3.988, 0.383, -9.536], [4.007, 6.058, -9.525], [8.007, 6.058, -9.52], [7.989, 0.393, -9.515], [6.0, 2.799, -8.071], [2.001, 8.467, -8.06], [6.002, 8.464, -8.055], [1.996, 2.808, -8.052], [4.003, 4.232, -8.006], [8.0, 4.231, -8.003], [4.002, 9.892, -8.001], [8.002, 9.89, -7.998], [6.004, 7.075, -6.004], [6.004, 1.415, -6.004], [2.001, 7.075, -6.004], [2.001, 1.415, -6.004], [0.0, 0.0, -6.004], [0.0, 5.66, -6.004], [4.002, 0.0, -6.004], [4.002, 5.66, -6.004], [0.0, 9.905, -4.002], [0.0, 4.245, -4.002], [4.002, 9.905, -4.002], [4.002, 4.245, -4.002], [2.001, 2.83, -4.002], [2.001, 8.49, -4.002], [6.004, 2.83, -4.002], [6.004, 8.49, -4.002], [2.001, 1.415, -2.001], [2.001, 7.075, -2.001], [6.004, 1.415, -2.001], [6.004, 7.075, -2.001], [4.002, 5.66, -2.001], [4.002, 0.0, -2.001], [0.0, 5.66, -2.001], [0.0, 0.0, -2.001], [4.002, 4.245, 0.0], [4.002, 9.905, 0.0], [0.0, 4.245, 0.0], [0.0, 9.905, 0.0], [6.004, 8.49, 0.0], [6.004, 2.83, 0.0], [2.001, 8.49, 0.0], [2.001, 2.83, 0.0], [6.004, 7.075, 2.001], [6.004, 1.415, 2.001], [2.001, 7.075, 2.001], [2.001, 1.415, 2.001], [0.0, 0.0, 2.001], [0.0, 5.66, 2.001], [4.002, 0.0, 2.001], [4.002, 5.66, 2.001], [0.0, 9.905, 4.002], [0.0, 4.245, 4.002], [4.002, 9.905, 4.002], [4.002, 4.245, 4.002], [2.001, 2.83, 4.002], [2.001, 8.49, 4.002], [6.004, 2.83, 4.002], [6.004, 8.49, 4.002], [2.001, 1.415, 6.004], [2.001, 7.075, 6.004], [6.004, 1.415, 6.004], [6.004, 7.075, 6.004], [4.002, 5.66, 6.004], [4.002, 0.0, 6.004], [0.0, 5.66, 6.004], [0.0, 0.0, 6.004], [3.985, 4.225, 7.925], [0.02, 4.292, 7.999], [7.983, 9.84, 8.023], [6.031, 2.931, 7.871], [4.009, 9.898, 8.101], [1.972, 2.841, 7.979], [2.015, 8.479, 8.069], [5.98, 8.403, 8.089], [4.015, 5.691, 9.795], [7.949, 11.374, 9.869], [6.034, 1.539, 9.811], [4.048, 0.176, 9.969], [1.938, 1.414, 9.966], [7.923, 5.618, 10.058], [2.008, 6.998, 10.119], [5.964, 7.041, 10.138], [3.777, 4.035, 11.806], [5.746, 2.703, 11.942], [7.876, 4.143, 12.109], [1.719, 2.561, 12.163], [7.928, 10.709, 12.254], [4.271, 11.265, 12.476], [2.552, 7.466, 12.794], [4.976, 7.603, 13.33], [6.542, 1.45, 14.08], [3.593, 2.209, 14.09], [0.834, 6.045, 14.17], [6.08, 9.767, 14.174], [3.804, 5.474, 14.171], [1.174, 9.116, 14.194], [1.072, 1.87, 14.59], [6.329, 5.7, 14.806], [3.614, 9.468, 14.884], [5.287, 3.544, 15.363], [2.084, 4.018, 15.371], [7.436, 7.83, 15.47], [7.871, 11.051, 15.545], [4.785, 0.288, 15.549], [2.512, 7.312, 15.592], [7.678, 3.778, 16.189], [4.986, 7.568, 16.205], [2.32, 11.331, 16.208], [3.437, 2.288, 16.761], [6.589, 1.544, 16.792], [3.91, 5.299, 16.813], [0.736, 6.029, 16.83], [6.078, 9.804, 16.846], [1.228, 9.091, 16.854], [6.325, 5.671, 17.448], [1.015, 1.901, 17.427], [3.655, 9.453, 17.495], [5.21, 3.456, 18.228], [7.878, 11.016, 18.249], [2.532, 7.228, 18.269], [2.117, 4.108, 18.228], [4.797, 0.352, 18.249], [7.44, 7.878, 18.253], [7.664, 3.783, 18.969], [2.332, 11.335, 18.985], [4.986, 7.555, 18.995], [3.858, 5.388, 19.66], [6.533, 1.628, 19.664], [1.183, 9.17, 19.666], [3.465, 2.176, 19.659], [6.133, 9.721, 19.668], [0.791, 5.941, 19.663], [6.327, 5.67, 20.301], [0.995, 1.9, 20.3], [3.659, 9.45, 20.314], [2.082, 4.138, 20.946], [4.753, 0.37, 20.96], [7.412, 7.914, 20.951], [5.243, 3.431, 20.952], [7.91, 10.985, 20.957], [2.575, 7.208, 20.956], [4.993, 7.562, 21.622], [7.662, 3.785, 21.623], [2.339, 11.336, 21.63], [3.859, 5.339, 22.383], [6.528, 1.58, 22.403], [1.195, 9.127, 22.371], [0.788, 5.991, 22.371], [3.469, 2.224, 22.392], [6.126, 9.775, 22.383], [6.324, 5.666, 23.098], [0.996, 1.891, 23.082], [3.66, 9.453, 23.159], [2.516, 7.283, 23.794], [5.166, 3.521, 23.842], [7.846, 11.055, 23.821], [2.142, 4.05, 23.828], [4.826, 0.284, 23.85], [7.474, 7.836, 23.795]]}, "structure_relaxed_in_r2scan": {"lattice_angstrom": [[8.005, 0.0, 0.0], [0.0, 11.32, 0.0], [0.591, 3.778, 42.562]], "species": ["Ta", "Ta", "Ta", "Si", "Si", "Si", "Si", "Si", "Si", "Si", "Si", "Si", "Ta", "Ta", "Ta", "Ta", "Ta", "Ta", "Si", "Si", "Be", "Be", "Te", "Te", "Te", "Te", "Te", "Te", "Te", "Te", "Te", "Te", "Be", "Be", "Be", "Be", "Be", "Be", "Be", "Be", "Te", "Te", "Te", "Te", "Te", "Te", "Te", "Te", "Be", "Be", "Be", "Be", "Te", "Te", "Te", "Te", "Be", "Be", "Be", "Be", "Te", "Te", "Te", "Te", "Be", "Be", "Be", "Be", "Te", "Te", "Te", "Te", "Be", "Be", "Be", "Be", "Te", "Te", "Te", "Te", "Be", "Be", "Be", "Be", "Te", "Te", "Te", "Te", "Be", "Be", "Be", "Be", "Te", "Te", "Te", "Te", "Be", "Be", "Be", "Be", "Te", "Te", "Te", "Be", "Te", "Be", "Be", "Be", "Be", "Be", "Te", "Be", "Te", "Be", "Te", "Te", "Te", "Be", "Te", "Be", "Te", "Te", "Si", "Si", "Ta", "Ta", "Ta", "Ta", "Ta", "Ta", "Si", "Si", "Si", "Si", "Si", "Si", "Si", "Si", "Si", "Ta", "Ta", "Ta", "Si", "Si", "Si", "Si", "Si", "Si", "Si", "Si", "Si", "Ta", "Ta", "Ta", "Ta", "Ta", "Ta", "Si", "Si", "Si", "Si", "Si", "Si", "Si", "Si", "Si", "Ta", "Ta", "Ta", "Si", "Si", "Si", "Si", "Si", "Si", "Si", "Si", "Si", "Ta", "Ta", "Ta", "Ta", "Ta", "Ta", "Si", "Si", "Si", "Si", "Si", "Si", "Si", "Si", "Si"], "cartesian_positions_angstrom": [[4.408, 3.791, -18.16], [1.738, 7.555, -18.07], [7.055, 11.319, -18.045], [8.132, 2.267, -17.426], [0.694, 5.288, -17.416], [3.304, 1.605, -17.355], [5.496, 5.988, -17.344], [2.823, 9.783, -17.281], [5.996, 9.068, -17.271], [0.41, 9.439, -16.912], [5.691, 2.009, -16.855], [3.159, 5.548, -16.697], [1.845, 3.379, -15.983], [6.96, 4.184, -15.968], [7.346, 7.143, -15.969], [4.229, 7.856, -15.937], [1.499, 0.408, -15.964], [4.585, 11.08, -15.908], [1.885, 7.361, -15.395], [6.986, 11.391, -15.347], [2.657, 9.543, -14.772], [5.59, 1.932, -14.681], [5.454, 5.987, -14.164], [0.968, 5.372, -14.03], [0.32, 9.47, -13.993], [3.338, 1.727, -13.988], [7.858, 2.218, -13.919], [4.588, 9.491, -13.53], [5.988, 1.499, -10.147], [2.009, 7.17, -10.155], [6.017, 7.172, -10.144], [1.983, 1.505, -10.126], [3.986, 0.365, -9.546], [4.013, 6.045, -9.541], [8.014, 6.042, -9.534], [7.989, 0.378, -9.521], [5.999, 2.807, -8.056], [2.004, 8.464, -8.058], [6.005, 8.46, -8.053], [1.996, 2.807, -8.044], [3.999, 4.23, -8.005], [8.003, 4.228, -8.001], [4.003, 9.884, -8.0], [8.003, 9.882, -7.995], [6.004, 7.075, -6.004], [6.004, 1.415, -6.004], [2.001, 7.075, -6.004], [2.001, 1.415, -6.004], [0.0, 0.0, -6.004], [0.0, 5.66, -6.004], [4.002, 0.0, -6.004], [4.002, 5.66, -6.004], [0.0, 9.905, -4.002], [0.0, 4.245, -4.002], [4.002, 9.905, -4.002], [4.002, 4.245, -4.002], [2.001, 2.83, -4.002], [2.001, 8.49, -4.002], [6.004, 2.83, -4.002], [6.004, 8.49, -4.002], [2.001, 1.415, -2.001], [2.001, 7.075, -2.001], [6.004, 1.415, -2.001], [6.004, 7.075, -2.001], [4.002, 5.66, -2.001], [4.002, 0.0, -2.001], [0.0, 5.66, -2.001], [0.0, 0.0, -2.001], [4.002, 4.245, 0.0], [4.002, 9.905, 0.0], [0.0, 4.245, 0.0], [0.0, 9.905, 0.0], [6.004, 8.49, 0.0], [6.004, 2.83, 0.0], [2.001, 8.49, 0.0], [2.001, 2.83, 0.0], [6.004, 7.075, 2.001], [6.004, 1.415, 2.001], [2.001, 7.075, 2.001], [2.001, 1.415, 2.001], [0.0, 0.0, 2.001], [0.0, 5.66, 2.001], [4.002, 0.0, 2.001], [4.002, 5.66, 2.001], [0.0, 9.905, 4.002], [0.0, 4.245, 4.002], [4.002, 9.905, 4.002], [4.002, 4.245, 4.002], [2.001, 2.83, 4.002], [2.001, 8.49, 4.002], [6.004, 2.83, 4.002], [6.004, 8.49, 4.002], [2.001, 1.415, 6.004], [2.001, 7.075, 6.004], [6.004, 1.415, 6.004], [6.004, 7.075, 6.004], [4.002, 5.66, 6.004], [4.002, 0.0, 6.004], [0.0, 5.66, 6.004], [0.0, 0.0, 6.004], [3.987, 4.225, 7.921], [0.019, 4.289, 7.987], [7.98, 9.848, 8.018], [6.03, 2.928, 7.876], [4.013, 9.896, 8.088], [1.976, 2.847, 7.973], [2.011, 8.487, 8.061], [5.985, 8.407, 8.077], [4.019, 5.712, 9.782], [7.949, 11.373, 9.88], [6.024, 1.541, 9.799], [4.044, 0.166, 9.972], [1.946, 1.418, 9.942], [7.924, 5.627, 10.029], [2.011, 7.01, 10.098], [5.972, 7.059, 10.122], [3.772, 4.058, 11.806], [5.728, 2.736, 11.896], [7.876, 4.131, 12.11], [1.748, 2.56, 12.138], [7.964, 10.748, 12.248], [4.298, 11.258, 12.483], [2.531, 7.446, 12.808], [5.043, 7.545, 13.346], [6.532, 1.442, 14.052], [3.6, 2.208, 14.074], [0.841, 6.009, 14.169], [6.13, 9.738, 14.168], [3.801, 5.468, 14.185], [1.138, 9.131, 14.178], [1.066, 1.874, 14.633], [6.331, 5.676, 14.786], [3.622, 9.459, 14.866], [5.277, 3.532, 15.363], [2.097, 4.013, 15.375], [7.437, 7.791, 15.456], [7.88, 11.08, 15.522], [4.805, 0.267, 15.53], [2.508, 7.34, 15.567], [7.682, 3.77, 16.205], [4.968, 7.552, 16.207], [2.337, 11.346, 16.19], [3.443, 2.298, 16.765], [6.567, 1.54, 16.787], [3.888, 5.28, 16.809], [0.752, 6.022, 16.83], [6.098, 9.787, 16.833], [1.213, 9.096, 16.841], [6.332, 5.67, 17.463], [1.011, 1.9, 17.446], [3.662, 9.45, 17.497], [5.216, 3.46, 18.251], [7.884, 11.013, 18.265], [2.532, 7.237, 18.285], [2.107, 4.104, 18.256], [4.786, 0.345, 18.26], [7.445, 7.878, 18.279], [7.663, 3.779, 18.994], [2.333, 11.341, 19.002], [4.991, 7.554, 19.008], [3.855, 5.392, 19.682], [6.523, 1.625, 19.699], [1.181, 9.175, 19.698], [3.474, 2.177, 19.691], [6.135, 9.725, 19.692], [0.797, 5.941, 19.695], [6.328, 5.667, 20.329], [0.995, 1.901, 20.341], [3.659, 9.446, 20.336], [2.088, 4.139, 20.996], [4.755, 0.368, 20.998], [7.419, 7.911, 20.996], [5.242, 3.426, 20.993], [7.906, 10.98, 21.001], [2.568, 7.205, 20.998], [4.993, 7.562, 21.648], [7.664, 3.784, 21.658], [2.337, 11.335, 21.655], [3.873, 5.347, 22.442], [6.522, 1.595, 22.455], [1.209, 9.135, 22.422], [0.784, 5.986, 22.424], [3.467, 2.213, 22.445], [6.12, 9.768, 22.441], [6.331, 5.673, 23.137], [0.993, 1.897, 23.141], [3.663, 9.454, 23.198], [2.514, 7.27, 23.859], [5.158, 3.511, 23.922], [7.839, 11.046, 23.894], [2.147, 4.066, 23.908], [4.824, 0.287, 23.917], [7.489, 7.853, 23.864]]}}, {"contact_face": "(10-10)", "contact_strains_percent": [5.7, 2.6], "area_angstrom2": 68.0, "formula": "Be37Si39Ta22Te44", "electron_barrier_eV": 1.63, "hole_barrier_eV": 0.78, "interface_energy_J_per_m2": 1.44, "rough_electron_barriers_at_the_semiconductors_upper_and_lower_faces_from_the_field_in_its_middle_eV": [1.49, 1.77], "k_mesh": [4, 4, 1], "largest_force_eV_per_angstrom": 0.049, "relaxation_settled": true, "thickest_mixed_layer_angstrom": 0.0, "contact_atoms": 61, "contact_atoms_over_3.6_angstrom_from_the_semiconductors": 37, "structure_from_the_learned_potential": {"lattice_angstrom": [[4.002, 5.66, 0.0], [-8.005, 5.66, 0.0], [3.982, 0.767, 43.806]], "species": ["Ta", "Ta", "Si", "Si", "Si", "Si", "Si", "Si", "Ta", "Ta", "Ta", "Ta", "Si", "Te", "Te", "Te", "Be", "Te", "Te", "Te", "Te", "Be", "Be", "Be", "Be", "Be", "Be", "Te", "Te", "Te", "Te", "Te", "Te", "Be", "Be", "Be", "Te", "Te", "Te", "Be", "Be", "Be", "Te", "Te", "Te", "Be", "Be", "Be", "Te", "Te", "Te", "Be", "Be", "Be", "Te", "Te", "Te", "Be", "Be", "Be", "Te", "Te", "Te", "Be", "Be", "Be", "Te", "Te", "Te", "Be", "Be", "Be", "Te", "Te", "Te", "Be", "Be", "Be", "Be", "Be", "Te", "Te", "Be", "Te", "Be", "Be", "Be", "Te", "Te", "Te", "Te", "Te", "Te", "Te", "Si", "Si", "Ta", "Ta", "Ta", "Ta", "Si", "Si", "Si", "Si", "Si", "Si", "Ta", "Ta", "Si", "Si", "Si", "Si", "Si", "Si", "Ta", "Ta", "Ta", "Ta", "Si", "Si", "Si", "Si", "Si", "Si", "Ta", "Ta", "Si", "Si", "Si", "Si", "Si", "Si", "Ta", "Ta", "Ta", "Ta", "Si", "Si", "Si", "Si", "Si", "Si"], "cartesian_positions_angstrom": [[0.067, 0.25, -16.387], [-3.968, 3.068, -16.271], [-4.264, 8.956, -15.787], [-3.7, 5.713, -15.768], [-0.258, 6.094, -15.607], [0.316, 2.876, -15.611], [-6.0, 4.543, -15.096], [-1.917, 1.626, -15.079], [-2.416, 7.632, -14.415], [-1.764, 4.278, -14.402], [-5.567, 7.073, -14.386], [1.812, 4.697, -14.364], [0.028, 0.489, -13.717], [0.041, 8.306, -13.299], [-3.65, 5.731, -12.65], [-4.198, 9.091, -12.629], [1.206, 2.238, -12.29], [-0.008, 4.316, -12.13], [1.99, 7.116, -10.105], [-6.091, 7.044, -10.044], [-1.894, 7.252, -10.004], [0.001, 5.732, -9.946], [-3.879, 5.935, -9.925], [-0.111, 0.255, -9.512], [-2.006, 2.799, -8.051], [-6.061, 8.49, -8.009], [-1.931, 8.508, -7.978], [-3.97, 4.302, -8.073], [-0.016, 4.242, -8.015], [-4.014, 9.829, -7.96], [-2.001, 7.075, -6.004], [-6.004, 7.075, -6.004], [-2.001, 1.415, -6.004], [-4.002, 5.66, -6.004], [-8.005, 5.66, -6.004], [0.0, 5.66, -6.004], [-4.002, 4.245, -4.002], [-4.002, 9.905, -4.002], [0.0, 4.245, -4.002], [-2.001, 8.49, -4.002], [-6.004, 8.49, -4.002], [-2.001, 2.83, -4.002], [-2.001, 7.075, -2.001], [-6.004, 7.075, -2.001], [-2.001, 1.415, -2.001], [-4.002, 5.66, -2.001], [-8.005, 5.66, -2.001], [0.0, 5.66, -2.001], [-4.002, 4.245, 0.0], [-4.002, 9.905, 0.0], [0.0, 4.245, 0.0], [-2.001, 8.49, 0.0], [-6.004, 8.49, 0.0], [-2.001, 2.83, 0.0], [-2.001, 7.075, 2.001], [-6.004, 7.075, 2.001], [-2.001, 1.415, 2.001], [-4.002, 5.66, 2.001], [-8.005, 5.66, 2.001], [0.0, 5.66, 2.001], [-4.002, 4.245, 4.002], [-4.002, 9.905, 4.002], [0.0, 4.245, 4.002], [-2.001, 8.49, 4.002], [-6.004, 8.49, 4.002], [-2.001, 2.83, 4.002], [-2.001, 7.075, 6.004], [-6.004, 7.075, 6.004], [-2.001, 1.415, 6.004], [-4.002, 5.66, 6.004], [-8.005, 5.66, 6.004], [0.0, 5.66, 6.004], [-4.005, 9.912, 8.011], [-4.004, 4.254, 8.021], [-0.0, 4.252, 8.024], [-6.007, 8.496, 7.982], [-2.002, 8.494, 7.986], [-2.005, 2.834, 7.99], [-4.013, 11.312, 10.044], [-4.008, 5.651, 10.065], [-6.013, 7.064, 9.988], [-1.997, 7.061, 9.998], [-0.0, 5.636, 10.08], [1.993, 7.074, 10.011], [1.982, 3.215, 11.511], [-1.988, 8.873, 11.52], [-2.011, 3.227, 11.549], [-4.004, 9.974, 12.106], [-4.012, 4.362, 12.165], [-0.002, 4.333, 12.186], [-1.612, 7.716, 15.554], [-2.344, 2.777, 15.566], [-6.337, 5.645, 15.567], [2.39, 4.9, 15.581], [-3.981, 6.669, 16.715], [0.024, 3.845, 16.726], [-4.315, 4.069, 17.294], [-3.649, 9.282, 17.301], [-0.309, 1.246, 17.304], [0.343, 6.443, 17.301], [-1.982, 5.259, 18.091], [-5.981, 8.095, 18.095], [2.423, 4.996, 18.729], [-2.38, 2.695, 18.724], [-6.38, 5.528, 18.726], [-1.58, 7.821, 18.723], [-3.984, 6.677, 19.365], [0.019, 3.845, 19.373], [-4.261, 4.047, 19.987], [-0.258, 1.217, 19.997], [-3.702, 9.304, 19.995], [0.299, 6.472, 19.994], [-5.981, 8.091, 20.628], [-1.981, 5.261, 20.623], [-6.313, 5.505, 21.381], [-2.304, 2.675, 21.377], [2.349, 5.016, 21.386], [-1.658, 7.846, 21.374], [-3.984, 6.671, 22.099], [0.023, 3.84, 22.111], [-3.592, 9.233, 22.751], [0.411, 6.401, 22.738], [-0.366, 1.283, 22.757], [-4.376, 4.118, 22.731], [-5.985, 8.093, 23.399], [-1.982, 5.258, 23.391], [-6.273, 5.45, 24.054], [-2.257, 2.622, 24.052], [2.303, 5.072, 24.062], [-1.702, 7.893, 24.044], [0.029, 3.844, 24.703], [-3.983, 6.676, 24.677], [-0.304, 1.274, 25.446], [-4.305, 4.098, 25.387], [0.343, 6.419, 25.402], [-3.666, 9.25, 25.44], [-5.983, 8.077, 26.165], [-1.976, 5.256, 26.161], [2.418, 4.982, 26.788], [-1.595, 7.824, 26.756], [-2.378, 2.713, 26.758], [-6.38, 5.544, 26.794]]}, "structure_relaxed_in_r2scan": {"lattice_angstrom": [[4.002, 5.66, 0.0], [-8.005, 5.66, 0.0], [4.004, 0.805, 43.827]], "species": ["Ta", "Ta", "Si", "Si", "Si", "Si", "Si", "Si", "Ta", "Ta", "Ta", "Ta", "Si", "Te", "Te", "Te", "Be", "Te", "Te", "Te", "Te", "Be", "Be", "Be", "Be", "Be", "Be", "Te", "Te", "Te", "Te", "Te", "Te", "Be", "Be", "Be", "Te", "Te", "Te", "Be", "Be", "Be", "Te", "Te", "Te", "Be", "Be", "Be", "Te", "Te", "Te", "Be", "Be", "Be", "Te", "Te", "Te", "Be", "Be", "Be", "Te", "Te", "Te", "Be", "Be", "Be", "Te", "Te", "Te", "Be", "Be", "Be", "Te", "Te", "Te", "Be", "Be", "Be", "Be", "Be", "Te", "Te", "Be", "Te", "Be", "Be", "Be", "Te", "Te", "Te", "Te", "Te", "Te", "Te", "Si", "Si", "Ta", "Ta", "Ta", "Ta", "Si", "Si", "Si", "Si", "Si", "Si", "Ta", "Ta", "Si", "Si", "Si", "Si", "Si", "Si", "Ta", "Ta", "Ta", "Ta", "Si", "Si", "Si", "Si", "Si", "Si", "Ta", "Ta", "Si", "Si", "Si", "Si", "Si", "Si", "Ta", "Ta", "Ta", "Ta", "Si", "Si", "Si", "Si", "Si", "Si"], "cartesian_positions_angstrom": [[0.042, 0.212, -16.398], [-3.982, 3.033, -16.253], [-4.252, 8.932, -15.747], [-3.725, 5.659, -15.712], [-0.261, 6.052, -15.573], [0.307, 2.858, -15.572], [-6.019, 4.492, -15.12], [-1.932, 1.618, -15.079], [-2.403, 7.553, -14.391], [-1.756, 4.285, -14.364], [-5.586, 7.11, -14.372], [1.814, 4.65, -14.356], [-0.049, 0.554, -13.754], [0.099, 8.219, -13.287], [-3.751, 5.688, -12.621], [-4.144, 9.077, -12.628], [1.218, 2.276, -12.231], [-0.002, 4.351, -12.11], [1.993, 7.114, -10.089], [-6.088, 7.064, -10.012], [-1.896, 7.247, -9.988], [0.002, 5.75, -9.928], [-3.888, 5.923, -9.987], [-0.1, 0.259, -9.504], [-2.01, 2.809, -8.044], [-6.058, 8.508, -7.988], [-1.921, 8.506, -7.977], [-3.969, 4.309, -8.078], [-0.019, 4.246, -8.008], [-4.005, 9.83, -7.953], [-2.001, 7.075, -6.004], [-6.004, 7.075, -6.004], [-2.001, 1.415, -6.004], [-4.002, 5.66, -6.004], [-8.005, 5.66, -6.004], [0.0, 5.66, -6.004], [-4.002, 4.245, -4.002], [-4.002, 9.905, -4.002], [0.0, 4.245, -4.002], [-2.001, 8.49, -4.002], [-6.004, 8.49, -4.002], [-2.001, 2.83, -4.002], [-2.001, 7.075, -2.001], [-6.004, 7.075, -2.001], [-2.001, 1.415, -2.001], [-4.002, 5.66, -2.001], [-8.005, 5.66, -2.001], [0.0, 5.66, -2.001], [-4.002, 4.245, 0.0], [-4.002, 9.905, 0.0], [0.0, 4.245, 0.0], [-2.001, 8.49, 0.0], [-6.004, 8.49, 0.0], [-2.001, 2.83, 0.0], [-2.001, 7.075, 2.001], [-6.004, 7.075, 2.001], [-2.001, 1.415, 2.001], [-4.002, 5.66, 2.001], [-8.005, 5.66, 2.001], [0.0, 5.66, 2.001], [-4.002, 4.245, 4.002], [-4.002, 9.905, 4.002], [0.0, 4.245, 4.002], [-2.001, 8.49, 4.002], [-6.004, 8.49, 4.002], [-2.001, 2.83, 4.002], [-2.001, 7.075, 6.004], [-6.004, 7.075, 6.004], [-2.001, 1.415, 6.004], [-4.002, 5.66, 6.004], [-8.005, 5.66, 6.004], [0.0, 5.66, 6.004], [-4.003, 9.91, 8.005], [-4.003, 4.252, 8.01], [-0.001, 4.252, 8.016], [-6.007, 8.493, 7.981], [-2.001, 8.491, 7.985], [-2.004, 2.83, 7.988], [-4.006, 11.304, 10.032], [-4.004, 5.646, 10.043], [-6.008, 7.056, 9.98], [-1.997, 7.053, 9.986], [0.001, 5.637, 10.06], [1.999, 7.06, 9.996], [1.987, 3.202, 11.513], [-1.988, 8.851, 11.53], [-2.004, 3.202, 11.548], [-4.0, 9.973, 12.091], [-4.005, 4.348, 12.124], [-0.002, 4.331, 12.151], [-1.618, 7.64, 15.537], [-2.375, 2.848, 15.554], [-6.348, 5.724, 15.551], [2.404, 4.842, 15.573], [-3.988, 6.682, 16.791], [0.017, 3.85, 16.799], [-4.373, 4.038, 17.303], [-3.594, 9.322, 17.31], [-0.357, 1.223, 17.311], [0.389, 6.478, 17.304], [-1.987, 5.258, 18.107], [-5.983, 8.096, 18.118], [2.416, 4.988, 18.699], [-2.384, 2.709, 18.697], [-6.379, 5.545, 18.698], [-1.586, 7.818, 18.697], [-3.987, 6.681, 19.409], [0.016, 3.847, 19.417], [-4.286, 4.058, 19.972], [-0.286, 1.23, 19.978], [-3.677, 9.301, 19.975], [0.32, 6.469, 19.976], [-5.984, 8.1, 20.659], [-1.98, 5.268, 20.65], [-6.317, 5.522, 21.386], [-2.311, 2.687, 21.377], [2.354, 5.016, 21.388], [-1.653, 7.842, 21.379], [-3.984, 6.684, 22.116], [0.018, 3.848, 22.13], [-3.6, 9.247, 22.758], [0.399, 6.418, 22.75], [-0.364, 1.282, 22.77], [-4.369, 4.121, 22.738], [-5.981, 8.102, 23.41], [-1.982, 5.263, 23.409], [-6.284, 5.464, 24.083], [-2.274, 2.64, 24.076], [2.311, 5.064, 24.088], [-1.689, 7.892, 24.072], [0.026, 3.844, 24.73], [-3.991, 6.678, 24.71], [-0.312, 1.267, 25.478], [-4.302, 4.094, 25.422], [0.352, 6.436, 25.442], [-3.67, 9.256, 25.477], [-5.999, 8.092, 26.186], [-1.965, 5.258, 26.178], [2.395, 5.008, 26.853], [-1.599, 7.844, 26.809], [-2.345, 2.711, 26.827], [-6.352, 5.532, 26.846]]}}], "notes_on_the_results": {"notes": ["in cells 1 and 2 the two interfaces together are rich in the semiconductor's anions, as the search could choose among a face's endings and add atoms; a real contact with fewer to draw on could have another barrier", "the search could add or remove atoms at the chemical potentials given, as if from a reservoir, and the interface energy includes what that gained; had the two crystals been their only source, with pure elements left over, the same cells would give 2.07 J/m², or less if those elements reacted in turn"]}, "run_times": ["structure search with the learned potential PET-MAD, 3 runs (142 to 220 atoms): 1,095 to 1,576 s each on 16 vCPUs (AMD EPYC).", "r²SCAN relaxation in our DFT code, 2 runs (142 to 193 atoms): 203 to 384 s each on 16 vCPUs (AMD EPYC).", "r²SCAN single point in our DFT code (193 atoms): 1,350 s on 16 vCPUs (AMD EPYC).", "r²SCAN single point in our DFT code (142 atoms): 250 s on 16 vCPUs (AMD EPYC)."]}